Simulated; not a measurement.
{"formula": "Ba2Au12Al7", "space_group": "P-6", "property": "plasma frequency and Fermi velocity", "method": {"name": "r²SCAN", "program": "The DFT code and BoltzTraP2 26.3.1", "known_error": "In our tests on 28 metals, its plasma frequencies missed the measured ones by 13% in the median and were mostly too high, most of all in the magnets Fe and FeSn, at 1.7 and 2.6 times the measured."}, "notes": ["BoltzTraP2 interpolated the bands from 435 irreducible k-points. The sums over the Fermi surface are at 300 K, without spin–orbit coupling. The plasma frequency is Drude's, unscreened. All electrons are taken to have one mean free path λ, which isn't calculated. Correlations that make electrons heavier are left out."], "values": {"plasma_frequency_eV": 3.69, "rms_fermi_velocity_1e5_m_per_s": 5.91, "resistivity_times_mean_free_path_1e-16_ohm_m2": 22.4, "lowest_plasma_frequency_eV": 2.93, "highest_plasma_frequency_eV": 4.87, "resistivity_times_mean_free_path_along_best_axis_1e-16_ohm_m2": 13.7, "resistivity_times_mean_free_path_along_worst_axis_1e-16_ohm_m2": 32.7}, "structure": {"cell": {"a": 10.3, "c": 4.426}, "sites": [["Ba", "1a", 0, 0, 0], ["Ba", "1d", "1/3", "2/3", 0.5], ["Au", "3j", 0.1585, 0.3888, 0], ["Au", "3j", 0.3745, 0.1765, 0], ["Au", "3k", 0.0202, 0.7613, 0.5], ["Au", "3k", 0.5626, 0.4268, 0.5], ["Al", "1e", "2/3", "1/3", 0], ["Al", "3j", 0.0197, 0.5505, 0], ["Al", "3k", 0.2854, 0.0118, 0.5]], "relaxed_in": "r²SCAN", "starting_structure": "a calculated one from the Alexandria database"}, "ground_state": {"method": "r²SCAN", "program": "dft", "energy_above_hull_meV_per_atom": 83, "magnetic_order": "none"}, "notes_on_the_results": {"notes": ["The plasma frequency is 2.93 eV in the ab plane and 4.87 along c, with a root mean square of 3.69. On their own k-mesh, these sums have 0.29 states per eV and atom at the Fermi level.", "The resistivity times λ is 32.7 × 10⁻¹⁶ Ω m² in the ab plane and 13.7 along c, with a harmonic mean of 22.4."]}, "run_times": {"this_property": ["r²SCAN single point with band energies, 7 runs (21 atoms, 144 k-points): from 28 s (bands at 30 k-points) to 4.0 min (bands at 320 k-points) on 16 vCPUs (Intel Xeon), summing to 14 min.", "BoltzTraP2, band interpolation and Boltzmann transport, 4 runs (21 atoms): from 4 s (8 bands, 30 irreducible k-points) to 9 s (9 bands, 435 irreducible k-points) on 4 vCPUs (Intel Xeon), summing to 24 s.", "Together these used 3.8 vCPU-hours."]}}